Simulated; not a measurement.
{"formula": "Be2Ge2AsP3", "space_group": "C2", "property": "point defect", "of": {"defect": "Be vacancy"}, "method": {"name": "HSE06 supercell at one k-point, with the atoms held where r²SCAN left them after a search in PBEsol, and corrected for its size", "program": "VASP 6.6.1, with our DFT code for the band gap and the permittivities, and pydefect 0.10.1 for the correction", "known_error": "This sort of defect wasn't checked systematically, but donors' levels deeper than 0.1 eV were 0.3 eV from measured ones on average, and anion vacancies' 0.5 eV."}, "notes": ["Charges from +2 to −2 were calculated, in a supercell of 48 atoms whose images lie 9.8 Å apart. There, at one mean-value k-point, away from Γ, VASP relaxed 35 defect structures with PBEsol, and then, with r²SCAN, the best at each charge that the defect held. A relaxation stops, often at its first step in the second functional, once it is predicted to gain under 4 meV more in the first or 8 meV in the second, and that gain is counted. One that runs out of steps may have up to 50 meV left. The size correction (after Kumagai and Oba) uses a static permittivity of 11.0 to 11.3 by axis."], "caution": "Some of these results are doubtful; see the notes after them.", "structure": {"cell": {"a": 11.739, "b": 5.235, "c": 5.241, "beta": 116.47}, "sites": [["Be", "4c", 0.1283, 0, 0.87], ["Ge", "4c", 0.1265, 0.513, 0.3815], ["As", "2a", 0, 0.2265, 0], ["P", "2b", 0, 0.7838, 0.5], ["P", "4c", 0.2499, 0.2571, 0.7739]], "relaxed_in": "r²SCAN", "starting_structure": "a calculated one from the Open Quantum Materials Database"}, "values": {"host_band_gap_eV": 1.48, "stable_charges": null, "transition_levels": [{"charges": "+2/+1", "above_valence_band_eV": 0.3, "below_conduction_band_eV": 1.19}, {"charges": "+1/-1", "above_valence_band_eV": null, "below_conduction_band_eV": null}, {"charges": "-1/-2", "above_valence_band_eV": null, "below_conduction_band_eV": null}]}, "ground_state": {"method": "r²SCAN", "program": "our DFT code", "energy_above_hull_meV_per_atom": 4, "magnetic_order": "none"}, "notes_on_the_results": {"notes": ["VASP then ran HSE06 on five of the defect's structures and on the perfect cell, with the atoms held. Those are the states that were stable in r²SCAN or might become so, and the hybrid hasn't tested any other charge. The valence-band top is the perfect cell's highest level, moved by r²SCAN's step from its k-point to the true top, and the gap of 1.5 eV is HSE06's by our DFT code.", "At a charge of 0 it was run only without spin, between two states that have spin. So a lower state there may have been missed, and the level that skips it isn't settled.", "A carrier is widely spread in the hybrid. In so small a cell its exchange with itself and the size correction then make its level too deep, so that isn't settled. In our tests such acceptors came out 0.15 to 0.35 eV deeper than measured.", "As the Fermi level rises through the gap, the defect's charge seems to go from +2 to +1, then −1, then −2. (+2/+1) lies 0.30 eV above the valence-band top and 1.19 eV below the conduction-band bottom. (+1/−1) isn't settled, and came out 0.43 eV above the valence-band top and 1.05 eV below the conduction-band bottom. It takes more than one electron at once, but there the charge 0 lies 0.03 eV higher, so near that a negative U isn't shown. (−1/−2) isn't settled, and came out 0.85 eV above the valence-band top and 0.63 eV below the conduction-band bottom.", "Counting from the valence-band top, the study from r²SCAN's energies, in the same gap, has (+2/+1) at 0.23 eV; (+1/0) at 0.44 eV; (0/−1) at 0.63 eV; (−1/−2) at 0.66 eV.", "At a charge of −2, its 3 nearest P (at first 2.18 Å away) move about 0.05 Å inwards, and its nearest As (at first 2.25 Å away) moves about 0.2 Å inwards. At a charge of −1, with one unpaired electron and 44% of the atoms' spin on one As and one P, its 3 nearest P (at first 2.18 Å away) move about 0.05 Å inwards, and its nearest As (at first 2.25 Å away) moves about 0.2 Å inwards. At a charge of +1, with one unpaired electron and 49% of the atoms' spin on two Ge, one As atom nearby moves 1.9 Å, into the empty site, and then has 3 P at 2.39 Å. At a charge of +2, one P atom nearby moves 2.1 Å, into the empty site, and then has 2 P at 2.24 Å and 1 As at 2.36 Å.", "At a charge of −1 a carrier has a wide orbital, which in so small a cell gains up to 0.15 eV too much by exchange with itself, so it may be bound that much less.", "At a charge of 0 or above, the vacancy's holes can bond the anions around it in many ways. So further starting structures brought those anions together, or moved one towards the empty site. The most promising new structures, if any, were also relaxed in r²SCAN, and count where it finds them clearly lower. A still lower one isn't ruled out. That near the valence-band top, and at so high a charge, (+2/+1) may not lie in the gap at all, given the error of the correction for the cell's size.", "At a charge of +1 it has in effect become As on Be's site beside a vacancy of As. At a charge of +2 it has in effect become P on Be's site beside a vacancy of P. No barrier to that change was calculated, so a plain vacancy may persist, with other levels. Only the nearest neighbours are listed, so longer bonds may be left out.", "The remaining notes are on the crystal's structure and ground state.", "At its size, the gap in r²SCAN is typically 20 to 40% too narrow, by our tests, and can be under half the real one."]}, "run_times": {"this_property": ["Our DFT code, r²SCAN single point, 2 runs (8 atoms): 6 s (72 k-points) and 11 s (245 k-points) on 4 vCPUs (AMD EPYC).", "Our DFT code, HSE06 single point with band energies (8 atoms, 5×5×5 k-mesh, bands at 3 k-points): 60 s on 16 vCPUs (AMD EPYC).", "Our DFT code, r²SCAN single point with band energies (8 atoms, 128 k-points, bands at 4 k-points): 6 s on 4 vCPUs (AMD EPYC 9R45).", "Our DFT code, r²SCAN DFPT Γ-point phonons, permittivity and Born charges with their ground state (8 atoms, 147 k-points, 9×9×9 k-mesh for the density and further k-points of its own for the field's response): 51 s on 16 vCPUs (AMD EPYC).", "pydefect, finite-size charge corrections, 29 runs: 2 to 3 s each on 4 vCPUs, summing to 70 s.", "Its runs, timed or not, include those on the perfect crystal, and the semilocal search for the defect's structures."]}}